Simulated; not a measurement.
{"formula": "Bi5Ir2O12", "space_group": "C2/m", "property": "pair of antisites", "of": {"defect": "Bi and Ir on each other's sites", "charge": 0}, "method": {"name": "r²SCAN supercell, relaxed in a fixed cell", "program": "dft", "known_error": "It wasn't checked against measurement; in our tests larger cells changed it by up to 0.52 eV, and may change it by more where the two atoms aren't neighbours or leave their sites."}, "notes": ["Those differ slightly, which adds to the error of any difference between the runs, and can by itself fail a check.", "Two nearby atoms of unlike elements, from among Bi and Ir, were exchanged in an antiferromagnetic supercell of 76 atoms that repeats every 8.8 Å, and all atoms were relaxed in the fixed cell.", "An element's sites are numbered in the order in which the structure lists them.", "The values leave out spin–orbit coupling.", "The remaining notes are on the crystal's structure and ground state.", "Without a U, r²SCAN can turn an insulating oxide or halide with moments into a metal.", "r²SCAN can give a metal moments that are too large, or that the real one lacks, and can choose the wrong order."], "caution": "The crystal's structure or ground state is in some doubt; see the notes after the results.", "values": {"energy_to_exchange_two_nearby_atoms_eV": 1.37}, "structure": {"cell": {"a": 12.684, "b": 6.152, "c": 7.361, "beta": 106.81}, "sites": [["Bi", "2a", 0, 0, 0], ["Bi", "4i", 0.3014, 0, 0.1448], ["Bi", "4i", 0.3042, 0, 0.6654], ["Ir", "4h", 0, 0.2477, 0.5], ["O", "4i", 0.0021, 0, 0.3296], ["O", "4i", 0.4967, 0, 0.675], ["O", "8j", 0.1533, 0.2459, 0.0842], ["O", "8j", 0.1617, 0.2646, 0.5853]], "relaxed_in": "r²SCAN", "starting_structure": "a calculated one from the Alexandria database"}, "ground_state": {"method": "r²SCAN", "program": "dft", "energy_above_hull_meV_per_atom": 47, "magnetic_order": "antiferromagnetic"}, "notes_on_the_results": {"notes": ["The cheapest pair is Bi2–Ir (3.43 Å), whose exchange takes 1.37 eV.", "The mean distance to the atoms that were nearest to each site goes from 2.43 to 2.20 Å with Ir on Bi2's site (7 O, which end at 1.92 to 3.45 Å) and from 1.99 to 2.22 Å with Bi on Ir's site (6 O, which end at 2.14 to 2.31 Å). Those atoms are each site's nearest before the swap, and needn't be so afterwards. The distances that shorten by 0.4 Å or more, to under 3.6 Å, are 1 Ir–O from 2.35 to 1.92 Å, 1 Ir–O from 2.48 to 1.93 Å, 2 Ir–O from 2.50 to 2.05 Å, 1 O–O from 3.13 to 2.65 Å, 1 O–O from 3.71 to 2.80 Å, 3 O–O from 3.46 to 2.97 Å and 4 more, which may include new bonds. In all, 3 O move by 0.7 to 0.8 Å.", "The exchanged atoms' moments: Ir −0.4 μB, against −0.2 on its own site. Each is counted in a sphere whose size follows the atom's shortest bond, so part of a change can come from that. It has a net moment of 0.22 μB.", "The swap is set against the supercell relaxed without it, which lies 0.03 eV under the undistorted crystal. One O lies 7.4 Å away, about as far as the supercell reaches, yet its bond to one Bi, which is 5.4 Å from the defect, goes from 2.52 to 2.66 Å. So the distortion may be that of the defect and its copies together, and a lone one's may differ. A learned potential (PET-OMat) gave DFT its first guesses, and found no other low minimum by pushing the atoms around this pair, leaving aside any in which it goes back. Also relaxed: Bi1–Ir (3.98 Å), 0.67 eV higher; Bi3–Ir (3.44 Å), 0.94 eV higher. That comparison is only on the relaxation's coarser k-points.", "The remaining notes are on the crystal's structure and ground state.", "Spin–orbit coupling takes the ground state's density of states at the Fermi level from 0.24 to 0.31 per eV per atom.", "The moments vanish in a run with spin–orbit coupling, so the magnetic order that is given may exist only without it."]}, "run_times": {"this_property": ["The learned potential PET-OMat, relaxations of a supercell with an antisite pair (76 atoms, 3 defect positions): 82 s on 16 vCPUs (AMD EPYC).", "r²SCAN relaxation in a fixed cell, 2 runs (76 atoms, 18 k-points, spin-polarised): 5.5 min (8 steps) and 7.2 min (12 steps) on 16 vCPUs (AMD EPYC).", "r²SCAN single point, 6 runs (76 atoms, 18 k-points, spin-polarised): 2.3 to 5.0 min each on 16 vCPUs (AMD EPYC), summing to 20 min.", "r²SCAN single point (38 atoms, 256 k-points, spin-polarised): 7 s on one H100 GPU.", "r²SCAN single point (38 atoms, 36 k-points, spin-polarised): 69 s on 4 vCPUs (Intel Xeon 6975P-C).", "r²SCAN relaxation in a fixed cell, with its SCF unconverged (76 atoms, 18 k-points, spin-polarised): 30 min on 16 vCPUs (AMD EPYC).", "r²SCAN relaxation in a fixed cell (76 atoms, 18 k-points, spin-polarised, 17 steps): 3.3 h on 32 vCPUs (AMD EPYC).", "r²SCAN single point, 2 runs (76 atoms, 128 k-points, spin-polarised): 9.8 to 15 min each on 16 vCPUs (AMD EPYC).", "r²SCAN relaxation in a fixed cell (76 atoms, 18 k-points, spin-polarised, 7 steps): 4.4 min on 16 vCPUs (AMD EPYC).", "Together these used 131 vCPU-hours and 7 s of an H100.", "Its runs, timed or not, include those on the perfect crystal."]}}